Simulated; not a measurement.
{"material": "amorphous La₀.₅Ta₀.₅O₁.₂₂N₀.₅₂ on 4H-SiC", "family": "amorphous insulators on GaN and silicon carbide", "design": {"channel": "4H-SiC", "host": "Ta", "guest": "La", "share": 0.5, "nitrogen": 0.3}, "what": "one periodic stack of amorphous La₀.₅Ta₀.₅O₁.₂₂N₀.₅₂ and 4H-SiC(0001), with two interfaces", "formula": "La16Ta16C120H24N20O46Si120", "method": "Quenched from the melt with the learned potential PET-MAD, and partly relaxed in r²SCAN with the channel's inner planes held. The barriers use this stack's line-up, HSE06 edges for the channel, and dielectric-dependent PBE0 edges for the vibrating glass. The channel is two mirrored halves, whose backs are capped with hydrogen and face each other across a gap.", "check_against_measurements": {"summary": "Barriers for holes were compared with 18 photoemission values from three groups, mostly of simple oxides on GaN. A change of insulator within one group's values was 0.63 eV off, against 1.03 eV for predicting no change, but among the metal oxides alone it was hardly better than predicting no change. Barriers for electrons failed the same check (1.6 eV off, no better than no change), and oxynitrides, the interface's own dipole and the other properties are unchecked.", "properties": {"barrier for holes": {"bar": "missed, with an error in a change of 0.63 eV, where 0.5 was allowed and predicting no change gives 1.03", "least_change_taken_as_resolved": "0.65 eV"}}, "failed": {"barrier for electrons": "an error in a change of 1.63 eV, against a bar of 0.50 and 1.60 for predicting no change"}}, "known_limit": "Against 12 measured cases on GaN and SiC, ten of this method's conduction edges were within about 0.8 eV, as often high as low. MgO's was about 3 eV too low, and that of an oxide of Al and Ti 1.5 eV too high. So a change in the barrier for electrons between insulators was no better than predicting none.", "caveats": ["By our own rule, a cell is partly crystallised if its cations' strongest Bragg peak is over half a perfect crystal's. Glassy ones have 0.15 to 0.4 of it, and some lie between.", "The hybrid's gaps of these glasses can miss those of real films by about 2 eV either way. Silica's is 9.9 eV against a measured 8.9 (Afanas'ev and Stesmans, 2000), and MgO's barriers on GaN are 2.3 eV for holes and 0.1 for electrons, against a measured 1.2 and 2.8 (Supardan and colleagues, 2019)."], "quench_ps": 13.8, "partly_crystallised": false, "strongest_bragg_peak_of_the_cations": 0.316, "barriers_ev": {"electrons": -0.461, "holes": 1.565}, "r2scan_gap_at_one_k_point_ev": 2.068, "largest_force_left_ev_angstrom": 0.095, "structure_from_learned_potential": {"lattice_angstrom": [[9.228, 5.328, 0.0], [-9.228, 5.328, 0.0], [0.0, 0.0, 44.969]], "sites_fractional": [["Si", 0.9988, 0.5026, 0.6094], ["Si", 0.1664, 0.8336, 0.607], ["Si", 0.0067, 0.0001, 0.6109], ["Si", 0.164, 0.3331, 0.6092], ["Si", 0.3321, 0.6708, 0.6114], ["Si", 0.3333, 0.1749, 0.6086], ["Si", 0.4981, 0.5055, 0.6084], ["Si", 0.6647, 0.8361, 0.6115], ["Si", 0.4954, 0.0029, 0.6094], ["Si", 0.6627, 0.3388, 0.6105], ["Si", 0.8287, 0.67, 0.6082], ["Si", 0.8317, 0.1692, 0.6119], ["C", 0.1665, 0.667, 0.5949], ["C", 0.3318, 0.0055, 0.595], ["C", 0.1655, 0.1678, 0.595], ["C", 0.3304, 0.5032, 0.5959], ["C", 0.4993, 0.837, 0.5964], ["C", 0.4992, 0.3385, 0.595], ["C", 0.6633, 0.6714, 0.595], ["C", 0.8356, 0.0024, 0.598], ["C", 0.6654, 0.1701, 0.5971], ["C", 0.8308, 0.5019, 0.5958], ["C", 0.9993, 0.8339, 0.5948], ["C", 0.9964, 0.3337, 0.5961], ["Si", 0.1668, 0.6662, 0.5533], ["Si", 0.3333, 0.0012, 0.5531], ["Si", 0.1661, 0.1665, 0.5533], ["Si", 0.3327, 0.501, 0.5537], ["Si", 0.4999, 0.8337, 0.5541], ["Si", 0.5, 0.3343, 0.5532], ["Si", 0.6658, 0.6678, 0.5533], ["Si", 0.8339, 0.0005, 0.5546], ["Si", 0.6669, 0.1673, 0.5542], ["Si", 0.8328, 0.5, 0.5537], ["Si", 0.9997, 0.8336, 0.5531], ["Si", 0.9989, 0.3329, 0.5539], ["C", 0.1667, 0.5, 0.5395], ["C", 0.3333, 0.8333, 0.5395], ["C", 0.1667, 1.0, 0.5395], ["C", 0.3333, 0.3333, 0.5395], ["C", 0.5, 0.6667, 0.5395], ["C", 0.5, 0.1667, 0.5395], ["C", 0.6667, 0.5, 0.5395], ["C", 0.8333, 0.8333, 0.5395], ["C", 0.6667, 1.0, 0.5395], ["C", 0.8333, 0.3333, 0.5395], ["C", 0.0, 0.6667, 0.5395], ["C", 0.0, 0.1667, 0.5395], ["Si", 0.1667, 0.5, 0.4974], ["Si", 0.3333, 0.8333, 0.4974], ["Si", 0.1667, 1.0, 0.4974], ["Si", 0.3333, 0.3333, 0.4974], ["Si", 0.5, 0.6667, 0.4974], ["Si", 0.5, 0.1667, 0.4974], ["Si", 0.6667, 0.5, 0.4974], ["Si", 0.8333, 0.8333, 0.4974], ["Si", 0.6667, 1.0, 0.4974], ["Si", 0.8333, 0.3333, 0.4974], ["Si", 0.0, 0.6667, 0.4974], ["Si", 0.0, 0.1667, 0.4974], ["C", 0.1667, 0.6667, 0.4834], ["C", 0.3333, 0.0, 0.4834], ["C", 0.1667, 0.1667, 0.4834], ["C", 0.3333, 0.5, 0.4834], ["C", 0.5, 0.8333, 0.4834], ["C", 0.5, 0.3333, 0.4834], ["C", 0.6667, 0.6667, 0.4834], ["C", 0.8333, 0.0, 0.4834], ["C", 0.6667, 0.1667, 0.4834], ["C", 0.8333, 0.5, 0.4834], ["C", 0.0, 0.8333, 0.4834], ["C", 0.0, 0.3333, 0.4834], ["Si", 0.1667, 0.6667, 0.4414], ["Si", 0.3333, 0.0, 0.4414], ["Si", 0.1667, 0.1667, 0.4414], ["Si", 0.3333, 0.5, 0.4414], ["Si", 0.5, 0.8333, 0.4414], ["Si", 0.5, 0.3333, 0.4414], ["Si", 0.6667, 0.6667, 0.4414], ["Si", 0.8333, 0.0, 0.4414], ["Si", 0.6667, 0.1667, 0.4414], ["Si", 0.8333, 0.5, 0.4414], ["Si", 0.0, 0.8333, 0.4414], ["Si", 0.0, 0.3333, 0.4414], ["C", 1.0, 0.5, 0.4275], ["C", 0.1667, 0.8333, 0.4275], ["C", 0.0, 0.0, 0.4275], ["C", 0.1667, 0.3333, 0.4275], ["C", 0.3333, 0.6667, 0.4275], ["C", 0.3333, 0.1667, 0.4275], ["C", 0.5, 0.5, 0.4275], ["C", 0.6667, 0.8333, 0.4275], ["C", 0.5, 1.0, 0.4275], ["C", 0.6667, 0.3333, 0.4275], ["C", 0.8333, 0.6667, 0.4275], ["C", 0.8333, 0.1667, 0.4275], ["Si", 1.0, 0.5, 0.3854], ["Si", 0.1667, 0.8333, 0.3854], ["Si", 0.0, 0.0, 0.3854], ["Si", 0.1667, 0.3333, 0.3854], ["Si", 0.3333, 0.6667, 0.3854], ["Si", 0.3333, 0.1667, 0.3854], ["Si", 0.5, 0.5, 0.3854], ["Si", 0.6667, 0.8333, 0.3854], ["Si", 0.5, 1.0, 0.3854], ["Si", 0.6667, 0.3333, 0.3854], ["Si", 0.8333, 0.6667, 0.3854], ["Si", 0.8333, 0.1667, 0.3854], ["C", 0.1667, 0.6667, 0.3714], ["C", 0.3333, 0.0, 0.3714], ["C", 0.1667, 0.1667, 0.3714], ["C", 0.3333, 0.5, 0.3714], ["C", 0.5, 0.8333, 0.3714], ["C", 0.5, 0.3333, 0.3714], ["C", 0.6667, 0.6667, 0.3714], ["C", 0.8333, 0.0, 0.3714], ["C", 0.6667, 0.1667, 0.3714], ["C", 0.8333, 0.5, 0.3714], ["C", 0.0, 0.8333, 0.3714], ["C", 0.0, 0.3333, 0.3714], ["H", 0.1667, 0.6667, 0.3476], ["H", 0.3333, 0.0, 0.3476], ["H", 0.1667, 0.1667, 0.3476], ["H", 0.3333, 0.5, 0.3476], ["H", 0.5, 0.8333, 0.3476], ["H", 0.5, 0.3333, 0.3476], ["H", 0.6667, 0.6667, 0.3476], ["H", 0.8333, 0.0, 0.3476], ["H", 0.6667, 0.1667, 0.3476], ["H", 0.8333, 0.5, 0.3476], ["H", 0.0, 0.8333, 0.3476], ["H", 0.0, 0.3333, 0.3476], ["Si", 0.9996, 0.5012, 0.0016], ["Si", 0.1721, 0.8431, 0.9995], ["Si", 0.0018, 0.0017, 0.999], ["Si", 0.1638, 0.3324, 0.0007], ["Si", 0.335, 0.6678, 0.9987], ["Si", 0.3361, 0.1723, 0.0006], ["Si", 0.5012, 0.5018, 0.9995], ["Si", 0.6676, 0.8343, 0.9991], ["Si", 0.5045, 0.0009, 0.0008], ["Si", 0.6663, 0.3344, 0.999], ["Si", 0.8404, 0.6712, 0.9994], ["Si", 0.8345, 0.1693, 1.0], ["C", 0.1687, 0.6705, 0.0125], ["C", 0.3385, 0.0054, 0.0143], ["C", 0.1676, 0.1677, 0.014], ["C", 0.3335, 0.5013, 0.0134], ["C", 0.501, 0.8324, 0.0138], ["C", 0.5024, 0.337, 0.0138], ["C", 0.6699, 0.6689, 0.0128], ["C", 0.8336, 0.0015, 0.013], ["C", 0.6687, 0.1691, 0.0138], ["C", 0.8331, 0.5014, 0.0139], ["C", 0.0036, 0.8369, 0.0139], ["C", 0.9992, 0.3347, 0.0147], ["Si", 0.1673, 0.6676, 0.0556], ["Si", 0.3341, 0.001, 0.0561], ["Si", 0.1668, 0.1665, 0.0559], ["Si", 0.3335, 0.5004, 0.0557], ["Si", 0.5002, 0.8329, 0.0559], ["Si", 0.5006, 0.334, 0.0559], ["Si", 0.6674, 0.6672, 0.0555], ["Si", 0.8331, 0.0001, 0.0556], ["Si", 0.667, 0.1673, 0.056], ["Si", 0.8329, 0.5002, 0.056], ["Si", 0.0007, 0.834, 0.0558], ["Si", 0.9995, 0.3333, 0.0564], ["C", 0.1667, 0.5, 0.0699], ["C", 0.3333, 0.8333, 0.0699], ["C", 0.1667, 1.0, 0.0699], ["C", 0.3333, 0.3333, 0.0699], ["C", 0.5, 0.6667, 0.0699], ["C", 0.5, 0.1667, 0.0699], ["C", 0.6667, 0.5, 0.0699], ["C", 0.8333, 0.8333, 0.0699], ["C", 0.6667, 1.0, 0.0699], ["C", 0.8333, 0.3333, 0.0699], ["C", 0.0, 0.6667, 0.0699], ["C", 0.0, 0.1667, 0.0699], ["Si", 0.1667, 0.5, 0.112], ["Si", 0.3333, 0.8333, 0.112], ["Si", 0.1667, 1.0, 0.112], ["Si", 0.3333, 0.3333, 0.112], ["Si", 0.5, 0.6667, 0.112], ["Si", 0.5, 0.1667, 0.112], ["Si", 0.6667, 0.5, 0.112], ["Si", 0.8333, 0.8333, 0.112], ["Si", 0.6667, 1.0, 0.112], ["Si", 0.8333, 0.3333, 0.112], ["Si", 0.0, 0.6667, 0.112], ["Si", 0.0, 0.1667, 0.112], ["C", 0.1667, 0.6667, 0.126], ["C", 0.3333, 0.0, 0.126], ["C", 0.1667, 0.1667, 0.126], ["C", 0.3333, 0.5, 0.126], ["C", 0.5, 0.8333, 0.126], ["C", 0.5, 0.3333, 0.126], ["C", 0.6667, 0.6667, 0.126], ["C", 0.8333, 0.0, 0.126], ["C", 0.6667, 0.1667, 0.126], ["C", 0.8333, 0.5, 0.126], ["C", 0.0, 0.8333, 0.126], ["C", 0.0, 0.3333, 0.126], ["Si", 0.1667, 0.6667, 0.168], ["Si", 0.3333, 0.0, 0.168], ["Si", 0.1667, 0.1667, 0.168], ["Si", 0.3333, 0.5, 0.168], ["Si", 0.5, 0.8333, 0.168], ["Si", 0.5, 0.3333, 0.168], ["Si", 0.6667, 0.6667, 0.168], ["Si", 0.8333, 0.0, 0.168], ["Si", 0.6667, 0.1667, 0.168], ["Si", 0.8333, 0.5, 0.168], ["Si", 0.0, 0.8333, 0.168], ["Si", 0.0, 0.3333, 0.168], ["C", 1.0, 0.5, 0.1819], ["C", 0.1667, 0.8333, 0.1819], ["C", 0.0, 0.0, 0.1819], ["C", 0.1667, 0.3333, 0.1819], ["C", 0.3333, 0.6667, 0.1819], ["C", 0.3333, 0.1667, 0.1819], ["C", 0.5, 0.5, 0.1819], ["C", 0.6667, 0.8333, 0.1819], ["C", 0.5, 1.0, 0.1819], ["C", 0.6667, 0.3333, 0.1819], ["C", 0.8333, 0.6667, 0.1819], ["C", 0.8333, 0.1667, 0.1819], ["Si", 1.0, 0.5, 0.224], ["Si", 0.1667, 0.8333, 0.224], ["Si", 0.0, 0.0, 0.224], ["Si", 0.1667, 0.3333, 0.224], ["Si", 0.3333, 0.6667, 0.224], ["Si", 0.3333, 0.1667, 0.224], ["Si", 0.5, 0.5, 0.224], ["Si", 0.6667, 0.8333, 0.224], ["Si", 0.5, 1.0, 0.224], ["Si", 0.6667, 0.3333, 0.224], ["Si", 0.8333, 0.6667, 0.224], ["Si", 0.8333, 0.1667, 0.224], ["C", 0.1667, 0.6667, 0.238], ["C", 0.3333, 0.0, 0.238], ["C", 0.1667, 0.1667, 0.238], ["C", 0.3333, 0.5, 0.238], ["C", 0.5, 0.8333, 0.238], ["C", 0.5, 0.3333, 0.238], ["C", 0.6667, 0.6667, 0.238], ["C", 0.8333, 0.0, 0.238], ["C", 0.6667, 0.1667, 0.238], ["C", 0.8333, 0.5, 0.238], ["C", 0.0, 0.8333, 0.238], ["C", 0.0, 0.3333, 0.238], ["H", 0.1667, 0.6667, 0.2618], ["H", 0.3333, 0.0, 0.2618], ["H", 0.1667, 0.1667, 0.2618], ["H", 0.3333, 0.5, 0.2618], ["H", 0.5, 0.8333, 0.2618], ["H", 0.5, 0.3333, 0.2618], ["H", 0.6667, 0.6667, 0.2618], ["H", 0.8333, 0.0, 0.2618], ["H", 0.6667, 0.1667, 0.2618], ["H", 0.8333, 0.5, 0.2618], ["H", 0.0, 0.8333, 0.2618], ["H", 0.0, 0.3333, 0.2618], ["O", 0.4307, 0.3047, 0.7777], ["O", 0.8458, 0.247, 0.9035], ["O", 0.8218, 0.6784, 0.6438], ["Ta", 0.1963, 0.0622, 0.6777], ["N", 0.703, 0.1715, 0.7457], ["O", 0.8764, 0.4132, 0.7017], ["O", 0.8337, 0.4844, 0.9107], ["La", 0.8583, 0.9931, 0.679], ["O", 0.3388, 0.1955, 0.6457], ["O", 0.1489, 0.3245, 0.965], ["N", 0.1926, 0.9018, 0.6965], ["N", 0.5066, 0.9925, 0.9621], ["Ta", 0.7315, 0.6173, 0.7334], ["La", 0.7036, 0.5566, 0.8098], ["O", 0.1293, 0.4917, 0.9102], ["N", 0.2874, 0.0353, 0.8296], ["N", 0.7169, 0.4358, 0.754], ["O", 0.3434, 0.6716, 0.9616], ["N", 0.3531, 0.8671, 0.9124], ["O", 0.6518, 0.2809, 0.809], ["O", 0.0989, 0.1172, 0.7049], ["N", 0.1026, 0.2215, 0.8918], ["O", 0.8228, 0.166, 0.6493], ["O", 0.4128, 0.1947, 0.6976], ["La", 0.5968, 0.8017, 0.8643], ["Ta", 0.4813, 0.6777, 0.7814], ["O", 0.8552, 0.6756, 0.963], ["O", 0.6511, 0.9468, 0.9073], ["O", 0.0021, 0.5082, 0.6458], ["O", 0.657, 0.8322, 0.9618], ["N", 0.5586, 0.8926, 0.7945], ["Ta", 0.394, 0.9379, 0.8123], ["La", 0.9575, 0.6621, 0.6767], ["N", 0.3486, 0.4258, 0.7012], ["O", 0.5615, 0.4106, 0.8513], ["O", 0.495, 0.507, 0.6451], ["Ta", 0.0438, 0.35, 0.8801], ["Ta", 0.8323, 0.3458, 0.9408], ["Ta", 0.5519, 0.9592, 0.7546], ["Ta", 0.5034, 0.8285, 0.9344], ["N", 0.0354, 0.9963, 0.6493], ["O", 0.1324, 0.9821, 0.7676], ["O", 0.9313, 0.7051, 0.7313], ["O", 0.0038, 0.5283, 0.7668], ["La", 0.22, 0.2661, 0.7487], ["O", 0.839, 0.1836, 0.9628], ["N", 0.4228, 0.0231, 0.7684], ["N", 0.3325, 0.687, 0.6498], ["La", 0.6895, 0.5904, 0.9281], ["O", 0.5319, 0.6303, 0.8239], ["N", 0.1919, 0.8709, 0.9615], ["O", 0.2967, 0.4993, 0.7866], ["O", 0.3465, 0.1769, 0.9636], ["La", 0.1211, 0.4326, 0.6816], ["O", 0.0247, 0.3161, 0.7358], ["Ta", 0.5739, 0.2513, 0.7716], ["O", 0.8714, 0.5753, 0.847], ["O", 0.2356, 0.7596, 0.8031], ["La", 0.0972, 0.687, 0.9255], ["N", 0.9349, 0.8569, 0.8241], ["O", 0.9176, 0.3323, 0.8457], ["O", 0.1327, 0.1921, 0.8048], ["O", 0.2152, 0.674, 0.7019], ["O", 0.3978, 0.1328, 0.9023], ["La", 0.1734, 0.7904, 0.7459], ["La", 0.2981, 0.4172, 0.9291], ["O", 0.4753, 0.0024, 0.6459], ["Ta", 0.321, 0.8376, 0.6732], ["N", 0.1209, 0.8374, 0.8799], ["La", 0.707, 0.3163, 0.865], ["Ta", 0.8789, 0.3693, 0.7414], ["Ta", 0.1152, 0.0083, 0.8076], ["La", 0.6393, 0.1835, 0.6816], ["O", 0.2078, 0.4681, 0.8522], ["N", 0.8002, 0.7799, 0.8878], ["N", 0.6332, 0.6474, 0.7662], ["Ta", 0.4618, 0.3764, 0.6778], ["O", 0.482, 0.6641, 0.909], ["O", 0.4991, 0.4997, 0.963], ["O", 0.737, 0.7822, 0.7099], ["O", 0.4983, 0.9334, 0.6989], ["O", 0.9967, 0.0016, 0.9633], ["La", 0.9, 0.0435, 0.9243], ["Ta", 0.3625, 0.023, 0.9435], ["N", 0.4501, 0.7533, 0.7441], ["O", 0.645, 0.3398, 0.6469], ["Ta", 0.9345, 0.7677, 0.8617], ["O", 0.1606, 0.3227, 0.6449], ["N", 0.674, 0.3326, 0.9605], ["Ta", 0.3279, 0.9666, 0.8773], ["O", 0.1762, 0.8328, 0.6433], ["O", 0.6643, 0.838, 0.6482], ["La", 0.5011, 0.6929, 0.6922], ["O", 0.6435, 0.5001, 0.698], ["La", 0.3414, 0.3661, 0.8335], ["N", 0.4699, 0.9488, 0.8521], ["O", 0.9901, 0.4916, 0.9642], ["La", 0.0892, 0.505, 0.8128]]}, "structure_after_r2scan": {"lattice_angstrom": [[9.228, 5.328, 0.0], [-9.228, 5.328, 0.0], [0.0, 0.0, 44.969]], "sites_fractional": [["Si", 0.9985, 0.4995, 0.6092], ["Si", 0.1654, 0.8304, 0.6069], ["Si", 0.0065, 0.9975, 0.6107], ["Si", 0.1639, 0.3307, 0.6089], ["Si", 0.3315, 0.6677, 0.611], ["Si", 0.332, 0.1714, 0.6083], ["Si", 0.4977, 0.502, 0.6084], ["Si", 0.6635, 0.8327, 0.611], ["Si", 0.4943, 0.9991, 0.6094], ["Si", 0.6619, 0.3348, 0.6103], ["Si", 0.8281, 0.6674, 0.6083], ["Si", 0.8319, 0.1661, 0.6121], ["C", 0.1657, 0.6644, 0.5948], ["C", 0.3312, 0.0025, 0.5952], ["C", 0.1652, 0.1657, 0.5948], ["C", 0.3306, 0.5007, 0.5959], ["C", 0.4986, 0.8345, 0.5962], ["C", 0.4986, 0.3355, 0.595], ["C", 0.6626, 0.6681, 0.595], ["C", 0.8351, 0.9997, 0.5981], ["C", 0.6647, 0.1666, 0.5973], ["C", 0.8303, 0.4993, 0.596], ["C", 0.9988, 0.8312, 0.5948], ["C", 0.9962, 0.3312, 0.5961], ["Si", 0.1667, 0.6657, 0.5532], ["Si", 0.3331, 0.0007, 0.5532], ["Si", 0.166, 0.166, 0.5532], ["Si", 0.3328, 0.5006, 0.5537], ["Si", 0.4997, 0.8332, 0.5539], ["Si", 0.4998, 0.3338, 0.5532], ["Si", 0.6656, 0.6671, 0.5533], ["Si", 0.834, 0.0001, 0.5546], ["Si", 0.6667, 0.1666, 0.5542], ["Si", 0.8326, 0.4995, 0.5537], ["Si", 0.9997, 0.8331, 0.5532], ["Si", 0.9988, 0.3324, 0.5539], ["C", 0.1667, 0.5, 0.5395], ["C", 0.3333, 0.8333, 0.5395], ["C", 0.1667, 1.0, 0.5395], ["C", 0.3333, 0.3333, 0.5395], ["C", 0.5, 0.6667, 0.5395], ["C", 0.5, 0.1667, 0.5395], ["C", 0.6667, 0.5, 0.5395], ["C", 0.8333, 0.8333, 0.5395], ["C", 0.6667, 1.0, 0.5395], ["C", 0.8333, 0.3333, 0.5395], ["C", 0.0, 0.6667, 0.5395], ["C", 0.0, 0.1667, 0.5395], ["Si", 0.1667, 0.5, 0.4974], ["Si", 0.3333, 0.8333, 0.4974], ["Si", 0.1667, 1.0, 0.4974], ["Si", 0.3333, 0.3333, 0.4974], ["Si", 0.5, 0.6667, 0.4974], ["Si", 0.5, 0.1667, 0.4974], ["Si", 0.6667, 0.5, 0.4974], ["Si", 0.8333, 0.8333, 0.4974], ["Si", 0.6667, 1.0, 0.4974], ["Si", 0.8333, 0.3333, 0.4974], ["Si", 0.0, 0.6667, 0.4974], ["Si", 0.0, 0.1667, 0.4974], ["C", 0.1667, 0.6667, 0.4834], ["C", 0.3333, 0.0, 0.4834], ["C", 0.1667, 0.1667, 0.4834], ["C", 0.3333, 0.5, 0.4834], ["C", 0.5, 0.8333, 0.4834], ["C", 0.5, 0.3333, 0.4834], ["C", 0.6667, 0.6667, 0.4834], ["C", 0.8333, 0.0, 0.4834], ["C", 0.6667, 0.1667, 0.4834], ["C", 0.8333, 0.5, 0.4834], ["C", 0.0, 0.8333, 0.4834], ["C", 0.0, 0.3333, 0.4834], ["Si", 0.1667, 0.6667, 0.4414], ["Si", 0.3333, 0.0, 0.4414], ["Si", 0.1667, 0.1667, 0.4414], ["Si", 0.3333, 0.5, 0.4414], ["Si", 0.5, 0.8333, 0.4414], ["Si", 0.5, 0.3333, 0.4414], ["Si", 0.6667, 0.6667, 0.4414], ["Si", 0.8333, 0.0, 0.4414], ["Si", 0.6667, 0.1667, 0.4414], ["Si", 0.8333, 0.5, 0.4414], ["Si", 0.0, 0.8333, 0.4414], ["Si", 0.0, 0.3333, 0.4414], ["C", 1.0, 0.5, 0.4275], ["C", 0.1667, 0.8333, 0.4275], ["C", 0.0, 0.0, 0.4275], ["C", 0.1667, 0.3333, 0.4275], ["C", 0.3333, 0.6667, 0.4275], ["C", 0.3333, 0.1667, 0.4275], ["C", 0.5, 0.5, 0.4275], ["C", 0.6667, 0.8333, 0.4275], ["C", 0.5, 1.0, 0.4275], ["C", 0.6667, 0.3333, 0.4275], ["C", 0.8333, 0.6667, 0.4275], ["C", 0.8333, 0.1667, 0.4275], ["Si", 1.0, 0.5, 0.3854], ["Si", 0.1667, 0.8333, 0.3854], ["Si", 0.0, 0.0, 0.3854], ["Si", 0.1667, 0.3333, 0.3854], ["Si", 0.3333, 0.6667, 0.3854], ["Si", 0.3333, 0.1667, 0.3854], ["Si", 0.5, 0.5, 0.3854], ["Si", 0.6667, 0.8333, 0.3854], ["Si", 0.5, 1.0, 0.3854], ["Si", 0.6667, 0.3333, 0.3854], ["Si", 0.8333, 0.6667, 0.3854], ["Si", 0.8333, 0.1667, 0.3854], ["C", 0.1667, 0.6667, 0.3714], ["C", 0.3333, 0.0, 0.3714], ["C", 0.1667, 0.1667, 0.3714], ["C", 0.3333, 0.5, 0.3714], ["C", 0.5, 0.8333, 0.3714], ["C", 0.5, 0.3333, 0.3714], ["C", 0.6667, 0.6667, 0.3714], ["C", 0.8333, 0.0, 0.3714], ["C", 0.6667, 0.1667, 0.3714], ["C", 0.8333, 0.5, 0.3714], ["C", 0.0, 0.8333, 0.3714], ["C", 0.0, 0.3333, 0.3714], ["H", 0.1667, 0.6667, 0.3476], ["H", 0.3333, 0.0, 0.3476], ["H", 0.1667, 0.1667, 0.3476], ["H", 0.3333, 0.5, 0.3476], ["H", 0.5, 0.8333, 0.3476], ["H", 0.5, 0.3333, 0.3476], ["H", 0.6667, 0.6667, 0.3476], ["H", 0.8333, 0.0, 0.3476], ["H", 0.6667, 0.1667, 0.3476], ["H", 0.8333, 0.5, 0.3476], ["H", 0.0, 0.8333, 0.3476], ["H", 0.0, 0.3333, 0.3476], ["Si", 0.999, 0.4978, 0.0018], ["Si", 0.1711, 0.8398, 0.999], ["Si", 0.002, 0.9999, 0.9995], ["Si", 0.1646, 0.3308, 0.001], ["Si", 0.3344, 0.6652, 0.9989], ["Si", 0.336, 0.1693, 0.9999], ["Si", 0.5011, 0.4991, 0.9996], ["Si", 0.6673, 0.8324, 0.9994], ["Si", 0.5043, 0.9983, 0.0003], ["Si", 0.6669, 0.3322, 0.9989], ["Si", 0.8401, 0.6694, 0.9997], ["Si", 0.835, 0.1666, 0.0003], ["C", 0.1678, 0.6677, 0.0124], ["C", 0.338, 0.0028, 0.014], ["C", 0.1683, 0.166, 0.014], ["C", 0.334, 0.4997, 0.0135], ["C", 0.5005, 0.8306, 0.0138], ["C", 0.5022, 0.3341, 0.0136], ["C", 0.6696, 0.6671, 0.0129], ["C", 0.8336, 0.9994, 0.0133], ["C", 0.6685, 0.1667, 0.0137], ["C", 0.8332, 0.4995, 0.014], ["C", 0.0037, 0.8351, 0.0139], ["C", 0.9996, 0.3325, 0.0149], ["Si", 0.167, 0.6671, 0.0555], ["Si", 0.334, 0.0006, 0.0559], ["Si", 0.1671, 0.1662, 0.0559], ["Si", 0.3336, 0.5002, 0.0557], ["Si", 0.5, 0.8326, 0.0558], ["Si", 0.5005, 0.3333, 0.0557], ["Si", 0.6672, 0.6668, 0.0554], ["Si", 0.8331, 0.9997, 0.0556], ["Si", 0.6668, 0.1667, 0.0558], ["Si", 0.8327, 0.4997, 0.0559], ["Si", 0.0009, 0.8337, 0.0558], ["Si", 0.9995, 0.3328, 0.0564], ["C", 0.1667, 0.5, 0.0699], ["C", 0.3333, 0.8333, 0.0699], ["C", 0.1667, 1.0, 0.0699], ["C", 0.3333, 0.3333, 0.0699], ["C", 0.5, 0.6667, 0.0699], ["C", 0.5, 0.1667, 0.0699], ["C", 0.6667, 0.5, 0.0699], ["C", 0.8333, 0.8333, 0.0699], ["C", 0.6667, 1.0, 0.0699], ["C", 0.8333, 0.3333, 0.0699], ["C", 0.0, 0.6667, 0.0699], ["C", 0.0, 0.1667, 0.0699], ["Si", 0.1667, 0.5, 0.112], ["Si", 0.3333, 0.8333, 0.112], ["Si", 0.1667, 1.0, 0.112], ["Si", 0.3333, 0.3333, 0.112], ["Si", 0.5, 0.6667, 0.112], ["Si", 0.5, 0.1667, 0.112], ["Si", 0.6667, 0.5, 0.112], ["Si", 0.8333, 0.8333, 0.112], ["Si", 0.6667, 1.0, 0.112], ["Si", 0.8333, 0.3333, 0.112], ["Si", 0.0, 0.6667, 0.112], ["Si", 0.0, 0.1667, 0.112], ["C", 0.1667, 0.6667, 0.126], ["C", 0.3333, 0.0, 0.126], ["C", 0.1667, 0.1667, 0.126], ["C", 0.3333, 0.5, 0.126], ["C", 0.5, 0.8333, 0.126], ["C", 0.5, 0.3333, 0.126], ["C", 0.6667, 0.6667, 0.126], ["C", 0.8333, 0.0, 0.126], ["C", 0.6667, 0.1667, 0.126], ["C", 0.8333, 0.5, 0.126], ["C", 0.0, 0.8333, 0.126], ["C", 0.0, 0.3333, 0.126], ["Si", 0.1667, 0.6667, 0.168], ["Si", 0.3333, 0.0, 0.168], ["Si", 0.1667, 0.1667, 0.168], ["Si", 0.3333, 0.5, 0.168], ["Si", 0.5, 0.8333, 0.168], ["Si", 0.5, 0.3333, 0.168], ["Si", 0.6667, 0.6667, 0.168], ["Si", 0.8333, 0.0, 0.168], ["Si", 0.6667, 0.1667, 0.168], ["Si", 0.8333, 0.5, 0.168], ["Si", 0.0, 0.8333, 0.168], ["Si", 0.0, 0.3333, 0.168], ["C", 1.0, 0.5, 0.1819], ["C", 0.1667, 0.8333, 0.1819], ["C", 0.0, 0.0, 0.1819], ["C", 0.1667, 0.3333, 0.1819], ["C", 0.3333, 0.6667, 0.1819], ["C", 0.3333, 0.1667, 0.1819], ["C", 0.5, 0.5, 0.1819], ["C", 0.6667, 0.8333, 0.1819], ["C", 0.5, 1.0, 0.1819], ["C", 0.6667, 0.3333, 0.1819], ["C", 0.8333, 0.6667, 0.1819], ["C", 0.8333, 0.1667, 0.1819], ["Si", 1.0, 0.5, 0.224], ["Si", 0.1667, 0.8333, 0.224], ["Si", 0.0, 0.0, 0.224], ["Si", 0.1667, 0.3333, 0.224], ["Si", 0.3333, 0.6667, 0.224], ["Si", 0.3333, 0.1667, 0.224], ["Si", 0.5, 0.5, 0.224], ["Si", 0.6667, 0.8333, 0.224], ["Si", 0.5, 1.0, 0.224], ["Si", 0.6667, 0.3333, 0.224], ["Si", 0.8333, 0.6667, 0.224], ["Si", 0.8333, 0.1667, 0.224], ["C", 0.1667, 0.6667, 0.238], ["C", 0.3333, 0.0, 0.238], ["C", 0.1667, 0.1667, 0.238], ["C", 0.3333, 0.5, 0.238], ["C", 0.5, 0.8333, 0.238], ["C", 0.5, 0.3333, 0.238], ["C", 0.6667, 0.6667, 0.238], ["C", 0.8333, 0.0, 0.238], ["C", 0.6667, 0.1667, 0.238], ["C", 0.8333, 0.5, 0.238], ["C", 0.0, 0.8333, 0.238], ["C", 0.0, 0.3333, 0.238], ["H", 0.1667, 0.6667, 0.2618], ["H", 0.3333, 0.0, 0.2618], ["H", 0.1667, 0.1667, 0.2618], ["H", 0.3333, 0.5, 0.2618], ["H", 0.5, 0.8333, 0.2618], ["H", 0.5, 0.3333, 0.2618], ["H", 0.6667, 0.6667, 0.2618], ["H", 0.8333, 0.0, 0.2618], ["H", 0.6667, 0.1667, 0.2618], ["H", 0.8333, 0.5, 0.2618], ["H", 0.0, 0.8333, 0.2618], ["H", 0.0, 0.3333, 0.2618], ["O", 0.4257, 0.2844, 0.7794], ["O", 0.8472, 0.2344, 0.9033], ["O", 0.8202, 0.6756, 0.644], ["Ta", 0.1937, 0.0531, 0.6781], ["N", 0.7009, 0.1538, 0.7441], ["O", 0.8759, 0.3969, 0.7015], ["O", 0.8432, 0.4782, 0.9104], ["La", 0.8542, 0.9786, 0.6783], ["O", 0.3353, 0.1883, 0.6456], ["O", 0.1511, 0.3236, 0.9652], ["N", 0.1872, 0.8903, 0.6968], ["N", 0.5063, 0.9888, 0.9615], ["Ta", 0.726, 0.5984, 0.7324], ["La", 0.7079, 0.5422, 0.8083], ["O", 0.1314, 0.4715, 0.9098], ["N", 0.2869, 0.0099, 0.8294], ["N", 0.7084, 0.4146, 0.7534], ["O", 0.3408, 0.668, 0.9617], ["N", 0.3578, 0.8594, 0.9121], ["O", 0.6486, 0.2542, 0.8077], ["O", 0.0953, 0.1064, 0.7052], ["N", 0.1, 0.1992, 0.8922], ["O", 0.8243, 0.1611, 0.6495], ["O", 0.4122, 0.1808, 0.6967], ["La", 0.595, 0.7758, 0.8646], ["Ta", 0.4781, 0.6589, 0.7804], ["O", 0.8545, 0.6727, 0.9634], ["O", 0.6513, 0.9315, 0.9066], ["O", 0.0015, 0.5021, 0.6456], ["O", 0.6576, 0.8312, 0.9621], ["N", 0.5595, 0.8761, 0.7926], ["Ta", 0.4009, 0.9144, 0.8119], ["La", 0.9521, 0.65, 0.6762], ["N", 0.3498, 0.4125, 0.7012], ["O", 0.5651, 0.3915, 0.8493], ["O", 0.4945, 0.5009, 0.6453], ["Ta", 0.0444, 0.3285, 0.8798], ["Ta", 0.8332, 0.3371, 0.9404], ["Ta", 0.5467, 0.9403, 0.7521], ["Ta", 0.502, 0.819, 0.9341], ["N", 0.0355, 0.9918, 0.6491], ["O", 0.1264, 0.9504, 0.7684], ["O", 0.9248, 0.6829, 0.7314], ["O", 0.9913, 0.5103, 0.7684], ["La", 0.219, 0.2585, 0.7489], ["O", 0.8401, 0.1778, 0.9631], ["N", 0.42, 0.0028, 0.7677], ["N", 0.3309, 0.6813, 0.6496], ["La", 0.6925, 0.5742, 0.9289], ["O", 0.5282, 0.6107, 0.8227], ["N", 0.1927, 0.8651, 0.9609], ["O", 0.2944, 0.4741, 0.7853], ["O", 0.3464, 0.1713, 0.9628], ["La", 0.1148, 0.4198, 0.6815], ["O", 0.0258, 0.3079, 0.7374], ["Ta", 0.5654, 0.2294, 0.771], ["O", 0.8737, 0.5484, 0.8455], ["O", 0.246, 0.7326, 0.8034], ["La", 0.1087, 0.6722, 0.9263], ["N", 0.9342, 0.8288, 0.8245], ["O", 0.9175, 0.3023, 0.8447], ["O", 0.1289, 0.1666, 0.805], ["O", 0.2097, 0.6618, 0.7009], ["O", 0.3899, 0.1171, 0.9001], ["La", 0.1699, 0.7678, 0.746], ["La", 0.2975, 0.3973, 0.9293], ["O", 0.4731, 0.9936, 0.6463], ["Ta", 0.3176, 0.8292, 0.6729], ["N", 0.1188, 0.8115, 0.8807], ["La", 0.7094, 0.295, 0.8627], ["Ta", 0.8727, 0.3524, 0.7414], ["Ta", 0.113, 0.9835, 0.8078], ["La", 0.6404, 0.1743, 0.6812], ["O", 0.2085, 0.4448, 0.8517], ["N", 0.7964, 0.7523, 0.8865], ["N", 0.6297, 0.6311, 0.7655], ["Ta", 0.4619, 0.3637, 0.6771], ["O", 0.4788, 0.6497, 0.91], ["O", 0.4993, 0.4945, 0.9632], ["O", 0.733, 0.7619, 0.7086], ["O", 0.4937, 0.9222, 0.7006], ["O", 0.9987, 0.9993, 0.9637], ["La", 0.895, 0.028, 0.9249], ["Ta", 0.3613, 0.0145, 0.9423], ["N", 0.4369, 0.7301, 0.7436], ["O", 0.643, 0.3316, 0.6468], ["Ta", 0.9332, 0.7381, 0.8617], ["O", 0.16, 0.3185, 0.6446], ["N", 0.6777, 0.3307, 0.9601], ["Ta", 0.322, 0.9502, 0.8752], ["O", 0.1747, 0.8267, 0.6434], ["O", 0.6604, 0.832, 0.6477], ["La", 0.4976, 0.6781, 0.6896], ["O", 0.6462, 0.4823, 0.6968], ["La", 0.3425, 0.344, 0.8321], ["N", 0.468, 0.9241, 0.8523], ["O", 0.988, 0.4824, 0.9644], ["La", 0.0876, 0.4775, 0.8116]]}, "definitions": "The barrier for holes is the channel's valence edge less the insulator's, and that for electrons is the insulator's conduction edge less the channel's. By our own rule, the glass's valence edge passes over one filled level for every 20 anions, which in oxides usually puts it 0.2 to 0.7 eV under the highest, and with nitrogen can put it further. Its conduction edge passes over up to as many empty levels that are spread over fewer than ten atoms.", "run_times": ["r²SCAN and HSE06 on the channel's crystal (8 atoms): 8 s on 16 vCPUs (Intel Xeon).", "melt, quench and vibrations of the glass with PET-MAD, 6 runs (93 atoms): 2,244 to 2,349 s each on 4 vCPUs (AMD EPYC).", "r²SCAN relaxation of the glass in the DFT code, 6 runs (93 atoms): 164 to 508 s each on 16 vCPUs (AMD EPYC, Intel Xeon).", "levels of the glass in the DFT code, once with HSE06 and twice with dielectric-dependent PBE0, 6 runs (93 atoms): 208 to 1,402 s each on 16 vCPUs (AMD EPYC, Intel Xeon).", "melt and quench of the insulator on the channel with PET-MAD, 10 runs (266 atoms): 954 to 1,816 s each on 16 vCPUs (AMD EPYC).", "r²SCAN relaxation of the stack in the DFT code, 10 runs (362 atoms): 222 to 765 s each on 16 vCPUs (Intel Xeon)."]}